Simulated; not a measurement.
{"formula": "AuSn2", "space_group": "I4/mcm", "property": "Bader charges", "method": {"name": "r²SCAN, with Bader's analysis of the density", "program": "our DFT code", "known_error": "In our tests on over 100 crystals, our DFT code's and VASP's mean charges of an element differed by 0.01 e in the median, and by about 0.3 e at most, in perchlorates, where our DFT code's match a calculation with all the electrons."}, "notes": ["A Bader charge is not an oxidation state: in a salt it's usually smaller, and in an alloy it also counts how the atoms share the space.", "Our own script averages the atoms' charges, and gives any maximum of the density on a bond between two like atoms of a non-metal or metalloid to those atoms.", "Electrons between the atoms, as in an electride, count as an atom's unless the density has a maximum there.", "The values leave out spin–orbit coupling.", "The remaining notes are on the crystal's structure and ground state.", "r²SCAN puts grey tin, the reference for Sn, about 0.1 eV per atom too far below white tin, the metal (against the real difference in Mehl et al., arXiv:2010.07168). So a metal's formation energy can be about 0.1 eV too high for each Sn atom, as our fit to measured intermetallics also finds, with a wide scatter. That changes its energy above the hull only where elemental Sn is a competing phase."], "structure": {"cell": {"a": 6.607, "c": 6.584}, "sites": [["Au", "4a", 0, 0, 0.25], ["Sn", "8h", 0.1634, 0.6634, 0]], "relaxed_in": "r²SCAN", "starting_structure": "a guess, made by putting other elements into another crystal's structure, and relaxing or resizing it with learned potentials"}, "values": {"mean_charges_e": {"Au": -0.82, "Sn": 0.41}, "mean_basin_volumes_Å3": {"Au": 23.9, "Sn": 24.0}}, "ground_state": {"method": "r²SCAN", "program": "our DFT code", "energy_above_hull_meV_per_atom": 139, "magnetic_order": "none"}, "notes_on_the_results": {"notes": ["The remaining notes are on the crystal's structure and ground state.", "Another structure of this formula, a measured one (COD 7209398) in space group Pbca, lies 131 meV per atom below the crystal."]}, "run_times": {"this_property": ["Our DFT code, r²SCAN single point with Bader charges (6 atoms, 9×9×9 k-mesh): 13 s on 4 vCPUs (Intel Xeon)."]}}